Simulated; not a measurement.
{"formula": "SmN", "space_group": "Fm-3m", "property": "phonon spectrum", "method": {"name": "harmonic phonons by finite displacements in r²SCAN", "program": "Our DFT code for the forces and phonopy 4.13 for the interpolation, with our own scripts for the force constants and sums", "known_error": "In our tests of r²SCAN, 11 of 136 crystals with a measured structure had an imaginary mode, and in 7 crystals whose lowest mode was at 20i to 73i cm⁻¹, VASP's lay within 9 cm⁻¹ of it."}, "notes": ["In our runs in r²SCAN the transverse optical mode of such rare-earth nitrides was soft, and imaginary in LaN, NdN and SmN, whose measured structures are cubic. Other calculations also find cubic LaN unstable at 0 K, but stable at 500 K (Chen et al., arXiv:2104.12879). So the real mode may be much stiffer at room temperature, and any value that rests on it is doubtful.", "The force constants are from frozen waves at 8 distinct wavevectors, on a superlattice that is at least 14 Å across. The softest waves were calculated again with more k-points.", "The zone's boundary is listed only where a wave doubles the cell.", "The dispersion's lines are in the reciprocal axes of the conventional cell, and run from Γ up to the wave that doubles the primitive cell. A point with * is interpolated, which is least sure for the lowest branches, and can make a real mode imaginary. Without the LO–TO splitting, its longitudinal modes may be too low at ζ = 0, and any interpolated point is less sure.", "A negative frequency is an imaginary one.", "Our tests of these vibrations against measurement had no crystal with a partly filled 4f shell in the core.", "The remaining notes are on the crystal's structure and ground state.", "Sm is calculated as trivalent, with its 4f electrons held in the core, so their moment and levels are left out. Its PAW file is pslibrary's, regenerated with an added f projector that was set by agreement with VASP.", "Sm's empty 4f level may really lie below the conduction band, and narrow the gap."], "caution": "Some of these results are doubtful; see the notes after them.", "structure": {"cell": {"a": 5.054}, "sites": [["Sm", "4a", 0, 0, 0], ["N", "4b", 0.5, 0.5, 0.5]], "relaxed_in": "r²SCAN", "starting_structure": "a measured one from the Crystallography Open Database"}, "values": {"has_imaginary_modes": true, "most_imaginary_frequency_cm-1": -44, "most_imaginary_at": "Γ", "highest_frequency_cm-1": 562, "optical_frequencies_at_gamma_cm-1": [-44, -44, -44], "frequencies_at_zone_boundary_cm-1": {"L": [96, 96, 227, 362, 362, 539], "X": [108, 108, 166, 228, 228, 390]}, "dispersion_cm-1": {"(ζ, 0, 0)": {"ζ = 0": [-44, -44, -44, 0, 0, 0], "ζ = 1/4*": [53, 53, 88, 166, 166, 352], "ζ = 1/2": [85, 85, 145, 216, 216, 493], "ζ = 3/4*": [100, 100, 166, 223, 223, 446], "ζ = 1": [108, 108, 166, 228, 228, 390]}, "(ζ, ζ, 0)": {"ζ = 0": [-44, -44, -44, 0, 0, 0], "ζ = 1/4*": [55, 76, 127, 237, 245, 454], "ζ = 1/2": [95, 125, 188, 317, 356, 508], "ζ = 3/4*": [116, 155, 166, 315, 363, 413], "ζ = 1": [108, 108, 166, 228, 228, 390]}, "(ζ, ζ, ζ)": {"ζ = 0": [-44, -44, -44, 0, 0, 0], "ζ = 1/8*": [40, 40, 87, 160, 160, 325], "ζ = 1/4": [71, 71, 157, 282, 282, 523], "ζ = 3/8*": [90, 90, 205, 344, 344, 560], "ζ = 1/2": [96, 96, 227, 362, 362, 539]}}, "density_of_states": {"bin_width_cm-1": 40, "percent_of_modes": [0, 4, 21, 12, 12, 5, 5, 7, 16, 4, 3, 4, 6, 3, 0], "percent_imaginary": "<0.1"}, "mean_frequency_cm-1": null, "zero_point_energy_meV_per_atom": null, "vibrational_entropy_J_per_K_mol_atoms": null, "isochoric_heat_capacity_J_per_K_mol_atoms": null}, "ground_state": {"method": "r²SCAN", "program": "our DFT code", "energy_above_hull_meV_per_atom": 0, "magnetic_order_without_4f_moments": "none"}, "notes_on_the_results": {"notes": ["With so small a gap the electrons are smeared by 0.15 eV, as a metal's are, which can put some of them across it.", "The band gap in r²SCAN is too small for Born charges, so the LO–TO splitting is left out near Γ, and the top of each band of modes may be too low. So may the highest frequency, and any gap between the bands may be too wide or not be real.", "There are imaginary modes at 1 of the 8 wavevectors that were calculated. The lowest calculated mode is 44i cm⁻¹ at Γ. It has 91% of its kinetic energy on N. N moves furthest. So the crystal would distort at 0 K, unless zero-point motion prevents it. Heat can make such a structure stable, which harmonic phonons can't show.", "The sums over the modes don't count as values, since they need every mode to be real. With every imaginary mode taken as a real one of the same size, the sums over the zone give a mean frequency of 248 cm⁻¹, a zero-point energy of 46.1 meV per atom, and at 298 K an entropy of 26.5 and a heat capacity of 21.7 J/(K·mol of atoms).", "The remaining notes are on the crystal's structure and ground state.", "In r²SCAN, a gap as narrow as this crystal's is often half the real one, or less."]}, "run_times": {"this_property": ["Our DFT code, r²SCAN single point, 2 runs (2 atoms): 6 s (20×20×20 k-mesh) and 15 s (28×28×28 k-mesh) on 4 vCPUs (AMD EPYC).", "Our DFT code, r²SCAN single point, 13 runs: from 19 s (2 atoms, 20×20×20 k-mesh) to 68 s (8 atoms, 2,000 k-points) on 16 vCPUs (AMD EPYC), summing to 8.8 min.", "phonopy, phonon spectrum and thermal properties from given force constants (2 atoms): 1 s on 4 vCPUs (AMD EPYC).", "phonopy, phonon density of states from given force constants (2 atoms): 2 s on 4 vCPUs (AMD EPYC).", "phonopy, phonon dispersion from given force constants (2 atoms): 1 s on 4 vCPUs (AMD EPYC).", "Together these used 2.4 vCPU-hours."]}}